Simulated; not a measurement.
{"formula": "YCrO4", "space_group": "I4_1/amd", "property": "the elastic constants, and the bulk, shear and Young's moduli, in a hybrid", "method": {"name": "small strains in a hybrid, starting from the crystal as relaxed in PBE0", "program": "dft", "run_in": "PBE0", "as_run": ["The DFT code strained the relaxed crystal in PBE0. Its stresses aren't corrected for its coarse k-mesh, since we make no such correction for a magnetic insulator."], "in_general": "The crystal is strained slightly along each independent direction, in the hybrid that relaxed it and its own magnetic order. Each cell's atoms are relaxed on a coarse k-mesh, and r²SCAN's change of stress on a fine one corrects for that, except in a magnetic or correlated insulator, or where a strain nearly closes r²SCAN's gap. The moduli are Hill's means at 0 K. The DFT code relaxes the crystal and each strained cell's atoms, and gives the stresses. Our own scripts combine them and fit the constants."}, "notes": ["The DFT code strained the relaxed crystal in PBE0. Its stresses aren't corrected for its coarse k-mesh, since we make no such correction for a magnetic insulator."], "caution": "Some of these results are doubtful; see the notes after them.", "structure": {"origin_choice": 2, "cell": {"a": 7.11, "c": 6.216}, "sites": [["Y", "4a", 0, 0.75, 0.125], ["Cr", "4b", 0, 0.25, 0.375], ["O", "16h", 0, 0.0685, 0.202]], "relaxed_in": "PBE0", "starting_structure": "a measured one from the Crystallography Open Database"}, "values": {"bulk_modulus_in_GPa": 135, "shear_modulus_in_GPa": 52, "Young's_modulus_in_GPa": 137}, "notes_on_the_results": {"notes": ["Elastic constants in GPa (atoms relaxed under strains of about 1%, x along a and y in the plane of a and b, averaged over magnetic domains): C₁₁ = 221, C₁₂ = 57.5, C₁₃ = 89.4, C₃₃ = 329, C₄₄ = 52.9, C₆₆ = 17.9.", "A polycrystal, by Hill's mean: bulk modulus 135 GPa, shear modulus 51.6 GPa, Young's modulus 137 GPa, Poisson's ratio 0.33. The crystal is so anisotropic that the mean is only a rough guide, since Reuss's and Voigt's bounds put the shear modulus between 42.8 and 60.4 GPa."]}, "run_times": {"this_calculation": ["PBE0 relaxation in a fixed cell for the elastic constants, 9 runs (24 atoms, 30 k-points, spin-polarised): from 17 min (5 steps) to 3.1 h (10 steps) on 16 vCPUs, summing to 9.8 h."]}}